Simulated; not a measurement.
{"material": "amorphous Ta₀.₆B₀.₄O₂.₁ on 4H-SiC", "family": "amorphous insulators on GaN and silicon carbide", "design": {"channel": "4H-SiC", "host": "Ta", "guest": "B", "share": 0.4, "nitrogen": 0}, "what": "one periodic stack of amorphous Ta₀.₆B₀.₄O₂.₁ and 4H-SiC(0001), with two interfaces", "formula": "Ta19B13C120H24O79Si120", "method": "Quenched from the melt with the learned potential PET-MAD, and partly relaxed in r²SCAN with the channel's inner planes held. The barriers use this stack's line-up, HSE06 edges for the channel, and dielectric-dependent PBE0 edges for the vibrating glass. The channel is two mirrored halves, whose backs are capped with hydrogen and face each other across a gap.", "check_against_measurements": {"summary": "Barriers for holes were compared with 18 photoemission values from three groups, mostly of simple oxides on GaN. A change of insulator within one group's values was 0.63 eV off, against 1.03 eV for predicting no change, but among the metal oxides alone it was hardly better than predicting no change. Barriers for electrons failed the same check (1.6 eV off, no better than no change), and oxynitrides, the interface's own dipole and the other properties are unchecked.", "properties": {"barrier for holes": {"bar": "missed, with an error in a change of 0.63 eV, where 0.5 was allowed and predicting no change gives 1.03", "least_change_taken_as_resolved": "0.65 eV"}}, "failed": {"barrier for electrons": "an error in a change of 1.63 eV, against a bar of 0.50 and 1.60 for predicting no change"}}, "known_limit": "Against 12 measured cases on GaN and SiC, ten of this method's conduction edges were within about 0.8 eV, as often high as low. MgO's was about 3 eV too low, and that of an oxide of Al and Ti 1.5 eV too high. So a change in the barrier for electrons between insulators was no better than predicting none.", "caveats": ["By our own rule, a cell is partly crystallised if its cations' strongest Bragg peak is over half a perfect crystal's. Glassy ones have 0.15 to 0.4 of it, and some lie between.", "The hybrid's gaps of these glasses can miss those of real films by about 2 eV either way. Silica's is 9.9 eV against a measured 8.9 (Afanas'ev and Stesmans, 2000), and MgO's barriers on GaN are 2.3 eV for holes and 0.1 for electrons, against a measured 1.2 and 2.8 (Supardan and colleagues, 2019)."], "quench_ps": 13.8, "partly_crystallised": false, "strongest_bragg_peak_of_the_cations": 0.203, "barriers_ev": {"electrons": 0.68, "holes": 2.628}, "r2scan_gap_at_one_k_point_ev": 1.619, "largest_force_left_ev_angstrom": 0.314, "structure_from_learned_potential": {"lattice_angstrom": [[9.228, 5.328, 0.0], [-9.228, 5.328, 0.0], [0.0, 0.0, 45.443]], "sites_fractional": [["Si", 0.9995, 0.5063, 0.605], ["Si", 0.1664, 0.8374, 0.6025], ["Si", 0.0001, 0.0045, 0.6037], ["Si", 0.1647, 0.3309, 0.6052], ["Si", 0.3321, 0.6686, 0.6048], ["Si", 0.3275, 0.1653, 0.6025], ["Si", 0.4984, 0.4997, 0.602], ["Si", 0.6673, 0.8361, 0.6026], ["Si", 0.4953, 0.0031, 0.6028], ["Si", 0.6654, 0.331, 0.6021], ["Si", 0.8311, 0.6694, 0.6024], ["Si", 0.8276, 0.1697, 0.6034], ["C", 0.1663, 0.6682, 0.59], ["C", 0.3311, 0.0022, 0.5878], ["C", 0.1645, 0.1687, 0.5886], ["C", 0.3305, 0.5003, 0.5906], ["C", 0.4983, 0.8348, 0.5903], ["C", 0.4983, 0.3328, 0.5897], ["C", 0.6641, 0.6677, 0.5883], ["C", 0.8327, 0.0044, 0.59], ["C", 0.6634, 0.1658, 0.5879], ["C", 0.8325, 0.5019, 0.5896], ["C", 0.9978, 0.8358, 0.5894], ["C", 0.9993, 0.3369, 0.5913], ["Si", 0.1666, 0.6666, 0.5482], ["Si", 0.333, 0.0005, 0.5472], ["Si", 0.1661, 0.1669, 0.5477], ["Si", 0.3323, 0.5, 0.5483], ["Si", 0.4994, 0.8334, 0.5482], ["Si", 0.4997, 0.3329, 0.5478], ["Si", 0.6662, 0.6668, 0.5473], ["Si", 0.8334, 0.0011, 0.5481], ["Si", 0.666, 0.1662, 0.5472], ["Si", 0.8337, 0.5004, 0.5479], ["Si", 0.9997, 0.8341, 0.5479], ["Si", 0.0002, 0.3342, 0.5487], ["C", 0.1667, 0.5, 0.5339], ["C", 0.3333, 0.8333, 0.5339], ["C", 0.1667, 1.0, 0.5339], ["C", 0.3333, 0.3333, 0.5339], ["C", 0.5, 0.6667, 0.5339], ["C", 0.5, 0.1667, 0.5339], ["C", 0.6667, 0.5, 0.5339], ["C", 0.8333, 0.8333, 0.5339], ["C", 0.6667, 1.0, 0.5339], ["C", 0.8333, 0.3333, 0.5339], ["C", 0.0, 0.6667, 0.5339], ["C", 0.0, 0.1667, 0.5339], ["Si", 0.1667, 0.5, 0.4922], ["Si", 0.3333, 0.8333, 0.4922], ["Si", 0.1667, 1.0, 0.4922], ["Si", 0.3333, 0.3333, 0.4922], ["Si", 0.5, 0.6667, 0.4922], ["Si", 0.5, 0.1667, 0.4922], ["Si", 0.6667, 0.5, 0.4922], ["Si", 0.8333, 0.8333, 0.4922], ["Si", 0.6667, 1.0, 0.4922], ["Si", 0.8333, 0.3333, 0.4922], ["Si", 0.0, 0.6667, 0.4922], ["Si", 0.0, 0.1667, 0.4922], ["C", 0.1667, 0.6667, 0.4784], ["C", 0.3333, 0.0, 0.4784], ["C", 0.1667, 0.1667, 0.4784], ["C", 0.3333, 0.5, 0.4784], ["C", 0.5, 0.8333, 0.4784], ["C", 0.5, 0.3333, 0.4784], ["C", 0.6667, 0.6667, 0.4784], ["C", 0.8333, 0.0, 0.4784], ["C", 0.6667, 0.1667, 0.4784], ["C", 0.8333, 0.5, 0.4784], ["C", 0.0, 0.8333, 0.4784], ["C", 0.0, 0.3333, 0.4784], ["Si", 0.1667, 0.6667, 0.4368], ["Si", 0.3333, 0.0, 0.4368], ["Si", 0.1667, 0.1667, 0.4368], ["Si", 0.3333, 0.5, 0.4368], ["Si", 0.5, 0.8333, 0.4368], ["Si", 0.5, 0.3333, 0.4368], ["Si", 0.6667, 0.6667, 0.4368], ["Si", 0.8333, 0.0, 0.4368], ["Si", 0.6667, 0.1667, 0.4368], ["Si", 0.8333, 0.5, 0.4368], ["Si", 0.0, 0.8333, 0.4368], ["Si", 0.0, 0.3333, 0.4368], ["C", 1.0, 0.5, 0.4231], ["C", 0.1667, 0.8333, 0.4231], ["C", 0.0, 0.0, 0.4231], ["C", 0.1667, 0.3333, 0.4231], ["C", 0.3333, 0.6667, 0.4231], ["C", 0.3333, 0.1667, 0.4231], ["C", 0.5, 0.5, 0.4231], ["C", 0.6667, 0.8333, 0.4231], ["C", 0.5, 1.0, 0.4231], ["C", 0.6667, 0.3333, 0.4231], ["C", 0.8333, 0.6667, 0.4231], ["C", 0.8333, 0.1667, 0.4231], ["Si", 1.0, 0.5, 0.3814], ["Si", 0.1667, 0.8333, 0.3814], ["Si", 0.0, 0.0, 0.3814], ["Si", 0.1667, 0.3333, 0.3814], ["Si", 0.3333, 0.6667, 0.3814], ["Si", 0.3333, 0.1667, 0.3814], ["Si", 0.5, 0.5, 0.3814], ["Si", 0.6667, 0.8333, 0.3814], ["Si", 0.5, 1.0, 0.3814], ["Si", 0.6667, 0.3333, 0.3814], ["Si", 0.8333, 0.6667, 0.3814], ["Si", 0.8333, 0.1667, 0.3814], ["C", 0.1667, 0.6667, 0.3675], ["C", 0.3333, 0.0, 0.3675], ["C", 0.1667, 0.1667, 0.3675], ["C", 0.3333, 0.5, 0.3675], ["C", 0.5, 0.8333, 0.3675], ["C", 0.5, 0.3333, 0.3675], ["C", 0.6667, 0.6667, 0.3675], ["C", 0.8333, 0.0, 0.3675], ["C", 0.6667, 0.1667, 0.3675], ["C", 0.8333, 0.5, 0.3675], ["C", 0.0, 0.8333, 0.3675], ["C", 0.0, 0.3333, 0.3675], ["H", 0.1667, 0.6667, 0.344], ["H", 0.3333, 0.0, 0.344], ["H", 0.1667, 0.1667, 0.344], ["H", 0.3333, 0.5, 0.344], ["H", 0.5, 0.8333, 0.344], ["H", 0.5, 0.3333, 0.344], ["H", 0.6667, 0.6667, 0.344], ["H", 0.8333, 0.0, 0.344], ["H", 0.6667, 0.1667, 0.344], ["H", 0.8333, 0.5, 0.344], ["H", 0.0, 0.8333, 0.344], ["H", 0.0, 0.3333, 0.344], ["Si", 0.9982, 0.509, 0.9992], ["Si", 0.1638, 0.8351, 0.9999], ["Si", 0.9891, 0.9972, 0.9985], ["Si", 0.168, 0.3412, 0.9987], ["Si", 0.3356, 0.6702, 0.0017], ["Si", 0.3323, 0.1684, 0.0066], ["Si", 0.4971, 0.5043, 0.9998], ["Si", 0.6661, 0.8348, 0.0016], ["Si", 0.5066, 0.0026, 0.9998], ["Si", 0.6643, 0.3262, 0.9978], ["Si", 0.8269, 0.6631, 0.0009], ["Si", 0.8307, 0.1712, 0.9998], ["C", 0.168, 0.6717, 0.0141], ["C", 0.3344, 0.0013, 0.0127], ["C", 0.1626, 0.1673, 0.0114], ["C", 0.3315, 0.5008, 0.015], ["C", 0.5004, 0.8359, 0.0148], ["C", 0.5002, 0.3357, 0.0126], ["C", 0.6637, 0.6665, 0.0146], ["C", 0.8314, 0.0039, 0.0145], ["C", 0.6654, 0.1674, 0.0151], ["C", 0.8266, 0.4962, 0.0138], ["C", 0.9967, 0.8342, 0.0136], ["C", 0.001, 0.3388, 0.0124], ["Si", 0.1664, 0.6671, 0.0554], ["Si", 0.3338, 0.9997, 0.0557], ["Si", 0.1652, 0.1668, 0.0553], ["Si", 0.3327, 0.5002, 0.0557], ["Si", 0.5006, 0.8341, 0.0558], ["Si", 0.5012, 0.3344, 0.0555], ["Si", 0.6661, 0.6666, 0.0557], ["Si", 0.8328, 0.0006, 0.0555], ["Si", 0.6671, 0.167, 0.0556], ["Si", 0.8319, 0.4985, 0.055], ["Si", 0.9988, 0.8331, 0.0551], ["Si", 0.0003, 0.3349, 0.0546], ["C", 0.1667, 0.5, 0.0691], ["C", 0.3333, 0.8333, 0.0691], ["C", 0.1667, 1.0, 0.0691], ["C", 0.3333, 0.3333, 0.0691], ["C", 0.5, 0.6667, 0.0691], ["C", 0.5, 0.1667, 0.0691], ["C", 0.6667, 0.5, 0.0691], ["C", 0.8333, 0.8333, 0.0691], ["C", 0.6667, 1.0, 0.0691], ["C", 0.8333, 0.3333, 0.0691], ["C", 0.0, 0.6667, 0.0691], ["C", 0.0, 0.1667, 0.0691], ["Si", 0.1667, 0.5, 0.1108], ["Si", 0.3333, 0.8333, 0.1108], ["Si", 0.1667, 1.0, 0.1108], ["Si", 0.3333, 0.3333, 0.1108], ["Si", 0.5, 0.6667, 0.1108], ["Si", 0.5, 0.1667, 0.1108], ["Si", 0.6667, 0.5, 0.1108], ["Si", 0.8333, 0.8333, 0.1108], ["Si", 0.6667, 1.0, 0.1108], ["Si", 0.8333, 0.3333, 0.1108], ["Si", 0.0, 0.6667, 0.1108], ["Si", 0.0, 0.1667, 0.1108], ["C", 0.1667, 0.6667, 0.1247], ["C", 0.3333, 0.0, 0.1247], ["C", 0.1667, 0.1667, 0.1247], ["C", 0.3333, 0.5, 0.1247], ["C", 0.5, 0.8333, 0.1247], ["C", 0.5, 0.3333, 0.1247], ["C", 0.6667, 0.6667, 0.1247], ["C", 0.8333, 0.0, 0.1247], ["C", 0.6667, 0.1667, 0.1247], ["C", 0.8333, 0.5, 0.1247], ["C", 0.0, 0.8333, 0.1247], ["C", 0.0, 0.3333, 0.1247], ["Si", 0.1667, 0.6667, 0.1662], ["Si", 0.3333, 0.0, 0.1662], ["Si", 0.1667, 0.1667, 0.1662], ["Si", 0.3333, 0.5, 0.1662], ["Si", 0.5, 0.8333, 0.1662], ["Si", 0.5, 0.3333, 0.1662], ["Si", 0.6667, 0.6667, 0.1662], ["Si", 0.8333, 0.0, 0.1662], ["Si", 0.6667, 0.1667, 0.1662], ["Si", 0.8333, 0.5, 0.1662], ["Si", 0.0, 0.8333, 0.1662], ["Si", 0.0, 0.3333, 0.1662], ["C", 1.0, 0.5, 0.18], ["C", 0.1667, 0.8333, 0.18], ["C", 0.0, 0.0, 0.18], ["C", 0.1667, 0.3333, 0.18], ["C", 0.3333, 0.6667, 0.18], ["C", 0.3333, 0.1667, 0.18], ["C", 0.5, 0.5, 0.18], ["C", 0.6667, 0.8333, 0.18], ["C", 0.5, 1.0, 0.18], ["C", 0.6667, 0.3333, 0.18], ["C", 0.8333, 0.6667, 0.18], ["C", 0.8333, 0.1667, 0.18], ["Si", 1.0, 0.5, 0.2216], ["Si", 0.1667, 0.8333, 0.2216], ["Si", 0.0, 0.0, 0.2216], ["Si", 0.1667, 0.3333, 0.2216], ["Si", 0.3333, 0.6667, 0.2216], ["Si", 0.3333, 0.1667, 0.2216], ["Si", 0.5, 0.5, 0.2216], ["Si", 0.6667, 0.8333, 0.2216], ["Si", 0.5, 1.0, 0.2216], ["Si", 0.6667, 0.3333, 0.2216], ["Si", 0.8333, 0.6667, 0.2216], ["Si", 0.8333, 0.1667, 0.2216], ["C", 0.1667, 0.6667, 0.2355], ["C", 0.3333, 0.0, 0.2355], ["C", 0.1667, 0.1667, 0.2355], ["C", 0.3333, 0.5, 0.2355], ["C", 0.5, 0.8333, 0.2355], ["C", 0.5, 0.3333, 0.2355], ["C", 0.6667, 0.6667, 0.2355], ["C", 0.8333, 0.0, 0.2355], ["C", 0.6667, 0.1667, 0.2355], ["C", 0.8333, 0.5, 0.2355], ["C", 0.0, 0.8333, 0.2355], ["C", 0.0, 0.3333, 0.2355], ["H", 0.1667, 0.6667, 0.2591], ["H", 0.3333, 0.0, 0.2591], ["H", 0.1667, 0.1667, 0.2591], ["H", 0.3333, 0.5, 0.2591], ["H", 0.5, 0.8333, 0.2591], ["H", 0.5, 0.3333, 0.2591], ["H", 0.6667, 0.6667, 0.2591], ["H", 0.8333, 0.0, 0.2591], ["H", 0.6667, 0.1667, 0.2591], ["H", 0.8333, 0.5, 0.2591], ["H", 0.0, 0.8333, 0.2591], ["H", 0.0, 0.3333, 0.2591], ["O", 0.3334, 0.6682, 0.6413], ["Ta", 0.2004, 0.3308, 0.8482], ["O", 0.6769, 0.8287, 0.6386], ["Ta", 0.3528, 0.6922, 0.6831], ["O", 0.454, 0.1621, 0.6885], ["Ta", 0.9408, 0.2263, 0.8041], ["O", 0.1779, 0.835, 0.8096], ["O", 0.0507, 0.2098, 0.7717], ["O", 0.8167, 0.1802, 0.9648], ["O", 0.1606, 0.4584, 0.8671], ["O", 0.9675, 0.6046, 0.689], ["O", 0.0072, 0.8751, 0.785], ["Ta", 0.4081, 0.2075, 0.8478], ["O", 0.1811, 0.4054, 0.8084], ["O", 0.3117, 0.1551, 0.6383], ["O", 0.4842, 0.5148, 0.7753], ["Ta", 0.2863, 0.3721, 0.7774], ["Ta", 0.3236, 0.9979, 0.6641], ["O", 0.0101, 0.6029, 0.911], ["O", 0.1997, 0.5193, 0.6974], ["O", 0.3517, 0.6693, 0.9661], ["O", 0.7147, 0.0292, 0.7336], ["O", 0.6471, 0.2928, 0.9627], ["O", 0.3618, 0.3329, 0.8232], ["O", 0.6147, 0.7659, 0.7644], ["O", 0.4271, 0.8379, 0.79], ["O", 0.2626, 0.8315, 0.8999], ["O", 0.5653, 0.9525, 0.8397], ["B", 0.374, 0.964, 0.8926], ["O", 0.2336, 0.5742, 0.915], ["O", 0.5094, 0.504, 0.6388], ["O", 0.7715, 0.0469, 0.8096], ["O", 0.1656, 0.0037, 0.6833], ["O", 0.9951, 0.1286, 0.697], ["B", 0.9783, 0.8845, 0.7562], ["O", 0.8159, 0.6708, 0.6383], ["O", 0.0039, 0.6366, 0.8577], ["O", 0.1865, 0.3592, 0.9624], ["O", 0.6718, 0.8305, 0.9661], ["O", 0.3218, 0.8479, 0.6866], ["B", 0.9379, 0.4992, 0.6686], ["O", 0.1575, 0.8424, 0.9639], ["O", 0.5301, 0.6996, 0.6857], ["O", 0.0182, 0.1791, 0.8403], ["O", 0.3588, 0.0136, 0.8638], ["O", 0.0009, 0.5258, 0.6409], ["Ta", 0.9182, 0.1357, 0.7345], ["O", 0.2674, 0.2223, 0.8719], ["Ta", 0.5353, 0.8846, 0.7533], ["Ta", 0.8415, 0.4318, 0.7834], ["Ta", 0.8004, 0.8914, 0.9338], ["O", 0.5221, 0.0063, 0.9645], ["O", 0.2929, 0.199, 0.7714], ["O", 0.8251, 0.663, 0.965], ["O", 0.0026, 0.8023, 0.7354], ["O", 0.2936, 0.7342, 0.8496], ["O", 0.6785, 0.3187, 0.6378], ["B", 0.6084, 0.634, 0.7628], ["O", 0.3162, 0.282, 0.6942], ["O", 0.6419, 0.3543, 0.7881], ["O", 0.8385, 0.3579, 0.676], ["O", 0.72, 0.8458, 0.8383], ["B", 0.6805, 0.9439, 0.8301], ["O", 0.998, 0.5485, 0.9653], ["O", 0.7751, 0.5189, 0.8819], ["O", 0.9614, 0.9941, 0.9635], ["O", 0.4911, 0.0477, 0.9093], ["O", 0.011, 0.3402, 0.7255], ["Ta", 0.4759, 0.2084, 0.767], ["O", 0.9395, 0.8302, 0.9197], ["B", 0.0476, 0.7798, 0.7963], ["O", 0.8333, 0.7142, 0.8493], ["O", 0.407, 0.763, 0.7275], ["B", 0.1517, 0.4352, 0.7221], ["B", 0.711, 0.7262, 0.8508], ["O", 0.7167, 0.6194, 0.7512], ["Ta", 0.8587, 0.6241, 0.7209], ["O", 0.1676, 0.3139, 0.641], ["B", 0.5616, 0.6211, 0.8938], ["Ta", 0.3698, 0.8934, 0.8243], ["Ta", 0.1405, 0.1569, 0.669], ["B", 0.7707, 0.2801, 0.6512], ["O", 0.8099, 0.1861, 0.6393], ["O", 0.9103, 0.3769, 0.8185], ["O", 0.5841, 0.6208, 0.864], ["Ta", 0.653, 0.6611, 0.6595], ["O", 0.658, 0.737, 0.9103], ["O", 0.7314, 0.3018, 0.9068], ["O", 0.422, 0.111, 0.8123], ["O", 0.2498, 0.4497, 0.7436], ["O", 0.0089, 0.0225, 0.6392], ["O", 0.9549, 0.6318, 0.7932], ["B", 0.7024, 0.3741, 0.8862], ["Ta", 0.9937, 0.7082, 0.9408], ["O", 0.1789, 0.852, 0.6375], ["O", 0.4927, 0.3007, 0.7307], ["Ta", 0.3328, 0.5201, 0.9403], ["O", 0.9259, 0.9683, 0.7466], ["O", 0.441, 0.5103, 0.9065], ["Ta", 0.1583, 0.6378, 0.8818], ["O", 0.488, 0.052, 0.7553], ["O", 0.5812, 0.302, 0.867], ["O", 0.7565, 0.031, 0.9197], ["O", 0.7182, 0.6111, 0.6936], ["B", 0.8717, 0.622, 0.8628], ["O", 0.4801, 0.0112, 0.6382], ["Ta", 0.6617, 0.1442, 0.9357], ["O", 0.8419, 0.2567, 0.7702], ["O", 0.4837, 0.5063, 0.9647], ["O", 0.8627, 0.4765, 0.7425], ["B", 0.4201, 0.2515, 0.7033]]}, "structure_after_r2scan": {"lattice_angstrom": [[9.228, 5.328, 0.0], [-9.228, 5.328, 0.0], [0.0, 0.0, 45.443]], "sites_fractional": [["Si", 0.0018, 0.502, 0.604], ["Si", 0.1684, 0.8339, 0.602], ["Si", 0.0021, 0.0016, 0.6034], ["Si", 0.1675, 0.328, 0.605], ["Si", 0.3346, 0.6657, 0.6043], ["Si", 0.3299, 0.1623, 0.6024], ["Si", 0.5015, 0.4979, 0.602], ["Si", 0.6698, 0.8328, 0.6025], ["Si", 0.498, 0.0005, 0.6021], ["Si", 0.6678, 0.3287, 0.6019], ["Si", 0.8344, 0.6665, 0.6017], ["Si", 0.8293, 0.1665, 0.6029], ["C", 0.1683, 0.6654, 0.5898], ["C", 0.333, 0.9997, 0.5877], ["C", 0.1668, 0.166, 0.5885], ["C", 0.333, 0.4979, 0.5906], ["C", 0.5009, 0.8325, 0.5902], ["C", 0.5002, 0.3306, 0.5899], ["C", 0.6666, 0.6652, 0.5881], ["C", 0.8344, 0.0015, 0.59], ["C", 0.6651, 0.1638, 0.5877], ["C", 0.8345, 0.499, 0.5893], ["C", 0.0004, 0.8337, 0.5893], ["C", 0.0015, 0.3333, 0.591], ["Si", 0.1671, 0.6662, 0.548], ["Si", 0.3332, 0.0001, 0.5471], ["Si", 0.1665, 0.1665, 0.5476], ["Si", 0.3328, 0.4994, 0.5483], ["Si", 0.4999, 0.833, 0.5481], ["Si", 0.4999, 0.3325, 0.5478], ["Si", 0.6664, 0.6664, 0.5472], ["Si", 0.8336, 0.0006, 0.548], ["Si", 0.6662, 0.1659, 0.5471], ["Si", 0.8338, 0.4998, 0.5477], ["Si", 0.0002, 0.8338, 0.5477], ["Si", 0.0007, 0.3334, 0.5485], ["C", 0.1667, 0.5, 0.5339], ["C", 0.3333, 0.8333, 0.5339], ["C", 0.1667, 1.0, 0.5339], ["C", 0.3333, 0.3333, 0.5339], ["C", 0.5, 0.6667, 0.5339], ["C", 0.5, 0.1667, 0.5339], ["C", 0.6667, 0.5, 0.5339], ["C", 0.8333, 0.8333, 0.5339], ["C", 0.6667, 1.0, 0.5339], ["C", 0.8333, 0.3333, 0.5339], ["C", 0.0, 0.6667, 0.5339], ["C", 0.0, 0.1667, 0.5339], ["Si", 0.1667, 0.5, 0.4922], ["Si", 0.3333, 0.8333, 0.4922], ["Si", 0.1667, 1.0, 0.4922], ["Si", 0.3333, 0.3333, 0.4922], ["Si", 0.5, 0.6667, 0.4922], ["Si", 0.5, 0.1667, 0.4922], ["Si", 0.6667, 0.5, 0.4922], ["Si", 0.8333, 0.8333, 0.4922], ["Si", 0.6667, 1.0, 0.4922], ["Si", 0.8333, 0.3333, 0.4922], ["Si", 0.0, 0.6667, 0.4922], ["Si", 0.0, 0.1667, 0.4922], ["C", 0.1667, 0.6667, 0.4784], ["C", 0.3333, 0.0, 0.4784], ["C", 0.1667, 0.1667, 0.4784], ["C", 0.3333, 0.5, 0.4784], ["C", 0.5, 0.8333, 0.4784], ["C", 0.5, 0.3333, 0.4784], ["C", 0.6667, 0.6667, 0.4784], ["C", 0.8333, 0.0, 0.4784], ["C", 0.6667, 0.1667, 0.4784], ["C", 0.8333, 0.5, 0.4784], ["C", 0.0, 0.8333, 0.4784], ["C", 0.0, 0.3333, 0.4784], ["Si", 0.1667, 0.6667, 0.4368], ["Si", 0.3333, 0.0, 0.4368], ["Si", 0.1667, 0.1667, 0.4368], ["Si", 0.3333, 0.5, 0.4368], ["Si", 0.5, 0.8333, 0.4368], ["Si", 0.5, 0.3333, 0.4368], ["Si", 0.6667, 0.6667, 0.4368], ["Si", 0.8333, 0.0, 0.4368], ["Si", 0.6667, 0.1667, 0.4368], ["Si", 0.8333, 0.5, 0.4368], ["Si", 0.0, 0.8333, 0.4368], ["Si", 0.0, 0.3333, 0.4368], ["C", 1.0, 0.5, 0.4231], ["C", 0.1667, 0.8333, 0.4231], ["C", 0.0, 0.0, 0.4231], ["C", 0.1667, 0.3333, 0.4231], ["C", 0.3333, 0.6667, 0.4231], ["C", 0.3333, 0.1667, 0.4231], ["C", 0.5, 0.5, 0.4231], ["C", 0.6667, 0.8333, 0.4231], ["C", 0.5, 1.0, 0.4231], ["C", 0.6667, 0.3333, 0.4231], ["C", 0.8333, 0.6667, 0.4231], ["C", 0.8333, 0.1667, 0.4231], ["Si", 1.0, 0.5, 0.3814], ["Si", 0.1667, 0.8333, 0.3814], ["Si", 0.0, 0.0, 0.3814], ["Si", 0.1667, 0.3333, 0.3814], ["Si", 0.3333, 0.6667, 0.3814], ["Si", 0.3333, 0.1667, 0.3814], ["Si", 0.5, 0.5, 0.3814], ["Si", 0.6667, 0.8333, 0.3814], ["Si", 0.5, 1.0, 0.3814], ["Si", 0.6667, 0.3333, 0.3814], ["Si", 0.8333, 0.6667, 0.3814], ["Si", 0.8333, 0.1667, 0.3814], ["C", 0.1667, 0.6667, 0.3675], ["C", 0.3333, 0.0, 0.3675], ["C", 0.1667, 0.1667, 0.3675], ["C", 0.3333, 0.5, 0.3675], ["C", 0.5, 0.8333, 0.3675], ["C", 0.5, 0.3333, 0.3675], ["C", 0.6667, 0.6667, 0.3675], ["C", 0.8333, 0.0, 0.3675], ["C", 0.6667, 0.1667, 0.3675], ["C", 0.8333, 0.5, 0.3675], ["C", 0.0, 0.8333, 0.3675], ["C", 0.0, 0.3333, 0.3675], ["H", 0.1667, 0.6667, 0.344], ["H", 0.3333, 0.0, 0.344], ["H", 0.1667, 0.1667, 0.344], ["H", 0.3333, 0.5, 0.344], ["H", 0.5, 0.8333, 0.344], ["H", 0.5, 0.3333, 0.344], ["H", 0.6667, 0.6667, 0.344], ["H", 0.8333, 0.0, 0.344], ["H", 0.6667, 0.1667, 0.344], ["H", 0.8333, 0.5, 0.344], ["H", 0.0, 0.8333, 0.344], ["H", 0.0, 0.3333, 0.344], ["Si", 0.998, 0.5079, 0.9977], ["Si", 0.1638, 0.8356, 0.0003], ["Si", 0.9914, 0.9967, 0.9994], ["Si", 0.1685, 0.3375, 0.9993], ["Si", 0.3346, 0.6681, 0.0008], ["Si", 0.3332, 0.1676, 0.0064], ["Si", 0.4981, 0.5028, 0.9996], ["Si", 0.6667, 0.8334, 0.0016], ["Si", 0.5069, 0.0011, 0.9999], ["Si", 0.6658, 0.3246, 0.9975], ["Si", 0.8287, 0.6649, 0.9999], ["Si", 0.8332, 0.1688, 0.0011], ["C", 0.1673, 0.67, 0.0132], ["C", 0.3353, 0.0008, 0.0128], ["C", 0.1637, 0.1659, 0.0124], ["C", 0.3322, 0.5004, 0.0147], ["C", 0.4994, 0.8331, 0.0143], ["C", 0.5015, 0.3346, 0.0123], ["C", 0.6647, 0.6653, 0.0144], ["C", 0.8321, 0.0017, 0.015], ["C", 0.6667, 0.1662, 0.0152], ["C", 0.8282, 0.4968, 0.0127], ["C", 0.9974, 0.8335, 0.014], ["C", 0.0022, 0.3391, 0.0122], ["Si", 0.166, 0.6665, 0.0549], ["Si", 0.3339, 0.9996, 0.0558], ["Si", 0.1655, 0.1664, 0.0556], ["Si", 0.333, 0.5005, 0.0555], ["Si", 0.5003, 0.8335, 0.0555], ["Si", 0.5013, 0.3342, 0.0554], ["Si", 0.6662, 0.6663, 0.0554], ["Si", 0.8327, 0.9998, 0.0557], ["Si", 0.6672, 0.1667, 0.0556], ["Si", 0.8323, 0.4986, 0.0545], ["Si", 0.9986, 0.8327, 0.0552], ["Si", 0.0008, 0.3356, 0.0545], ["C", 0.1667, 0.5, 0.0691], ["C", 0.3333, 0.8333, 0.0691], ["C", 0.1667, 1.0, 0.0691], ["C", 0.3333, 0.3333, 0.0691], ["C", 0.5, 0.6667, 0.0691], ["C", 0.5, 0.1667, 0.0691], ["C", 0.6667, 0.5, 0.0691], ["C", 0.8333, 0.8333, 0.0691], ["C", 0.6667, 1.0, 0.0691], ["C", 0.8333, 0.3333, 0.0691], ["C", 0.0, 0.6667, 0.0691], ["C", 0.0, 0.1667, 0.0691], ["Si", 0.1667, 0.5, 0.1108], ["Si", 0.3333, 0.8333, 0.1108], ["Si", 0.1667, 1.0, 0.1108], ["Si", 0.3333, 0.3333, 0.1108], ["Si", 0.5, 0.6667, 0.1108], ["Si", 0.5, 0.1667, 0.1108], ["Si", 0.6667, 0.5, 0.1108], ["Si", 0.8333, 0.8333, 0.1108], ["Si", 0.6667, 1.0, 0.1108], ["Si", 0.8333, 0.3333, 0.1108], ["Si", 0.0, 0.6667, 0.1108], ["Si", 0.0, 0.1667, 0.1108], ["C", 0.1667, 0.6667, 0.1247], ["C", 0.3333, 0.0, 0.1247], ["C", 0.1667, 0.1667, 0.1247], ["C", 0.3333, 0.5, 0.1247], ["C", 0.5, 0.8333, 0.1247], ["C", 0.5, 0.3333, 0.1247], ["C", 0.6667, 0.6667, 0.1247], ["C", 0.8333, 0.0, 0.1247], ["C", 0.6667, 0.1667, 0.1247], ["C", 0.8333, 0.5, 0.1247], ["C", 0.0, 0.8333, 0.1247], ["C", 0.0, 0.3333, 0.1247], ["Si", 0.1667, 0.6667, 0.1662], ["Si", 0.3333, 0.0, 0.1662], ["Si", 0.1667, 0.1667, 0.1662], ["Si", 0.3333, 0.5, 0.1662], ["Si", 0.5, 0.8333, 0.1662], ["Si", 0.5, 0.3333, 0.1662], ["Si", 0.6667, 0.6667, 0.1662], ["Si", 0.8333, 0.0, 0.1662], ["Si", 0.6667, 0.1667, 0.1662], ["Si", 0.8333, 0.5, 0.1662], ["Si", 0.0, 0.8333, 0.1662], ["Si", 0.0, 0.3333, 0.1662], ["C", 1.0, 0.5, 0.18], ["C", 0.1667, 0.8333, 0.18], ["C", 0.0, 0.0, 0.18], ["C", 0.1667, 0.3333, 0.18], ["C", 0.3333, 0.6667, 0.18], ["C", 0.3333, 0.1667, 0.18], ["C", 0.5, 0.5, 0.18], ["C", 0.6667, 0.8333, 0.18], ["C", 0.5, 1.0, 0.18], ["C", 0.6667, 0.3333, 0.18], ["C", 0.8333, 0.6667, 0.18], ["C", 0.8333, 0.1667, 0.18], ["Si", 1.0, 0.5, 0.2216], ["Si", 0.1667, 0.8333, 0.2216], ["Si", 0.0, 0.0, 0.2216], ["Si", 0.1667, 0.3333, 0.2216], ["Si", 0.3333, 0.6667, 0.2216], ["Si", 0.3333, 0.1667, 0.2216], ["Si", 0.5, 0.5, 0.2216], ["Si", 0.6667, 0.8333, 0.2216], ["Si", 0.5, 1.0, 0.2216], ["Si", 0.6667, 0.3333, 0.2216], ["Si", 0.8333, 0.6667, 0.2216], ["Si", 0.8333, 0.1667, 0.2216], ["C", 0.1667, 0.6667, 0.2355], ["C", 0.3333, 0.0, 0.2355], ["C", 0.1667, 0.1667, 0.2355], ["C", 0.3333, 0.5, 0.2355], ["C", 0.5, 0.8333, 0.2355], ["C", 0.5, 0.3333, 0.2355], ["C", 0.6667, 0.6667, 0.2355], ["C", 0.8333, 0.0, 0.2355], ["C", 0.6667, 0.1667, 0.2355], ["C", 0.8333, 0.5, 0.2355], ["C", 0.0, 0.8333, 0.2355], ["C", 0.0, 0.3333, 0.2355], ["H", 0.1667, 0.6667, 0.2591], ["H", 0.3333, 0.0, 0.2591], ["H", 0.1667, 0.1667, 0.2591], ["H", 0.3333, 0.5, 0.2591], ["H", 0.5, 0.8333, 0.2591], ["H", 0.5, 0.3333, 0.2591], ["H", 0.6667, 0.6667, 0.2591], ["H", 0.8333, 0.0, 0.2591], ["H", 0.6667, 0.1667, 0.2591], ["H", 0.8333, 0.5, 0.2591], ["H", 0.0, 0.8333, 0.2591], ["H", 0.0, 0.3333, 0.2591], ["O", 0.3388, 0.6623, 0.6409], ["Ta", 0.2475, 0.3136, 0.8496], ["O", 0.6815, 0.8211, 0.6384], ["Ta", 0.3621, 0.6819, 0.6825], ["O", 0.4617, 0.1492, 0.6884], ["Ta", 0.9776, 0.207, 0.8059], ["O", 0.2083, 0.8285, 0.8058], ["O", 0.0807, 0.1975, 0.7713], ["O", 0.8278, 0.1749, 0.9658], ["O", 0.2186, 0.4526, 0.8659], ["O", 0.9857, 0.5962, 0.6883], ["O", 0.0194, 0.849, 0.7843], ["Ta", 0.453, 0.191, 0.8502], ["O", 0.2211, 0.3827, 0.8091], ["O", 0.3146, 0.1478, 0.6385], ["O", 0.5065, 0.4961, 0.7754], ["Ta", 0.3083, 0.3521, 0.7755], ["Ta", 0.3283, 0.9855, 0.664], ["O", 0.1079, 0.7006, 0.9079], ["O", 0.2155, 0.5043, 0.6967], ["O", 0.3422, 0.6612, 0.9646], ["O", 0.7296, 0.0121, 0.7314], ["O", 0.6542, 0.2891, 0.9625], ["O", 0.4105, 0.3167, 0.8262], ["O", 0.6289, 0.7434, 0.7609], ["O", 0.4562, 0.8243, 0.7887], ["O", 0.3685, 0.7941, 0.8952], ["O", 0.5852, 0.9169, 0.8395], ["B", 0.4276, 0.9377, 0.8903], ["O", 0.1904, 0.5133, 0.9155], ["O", 0.5174, 0.5039, 0.6388], ["O", 0.8055, 0.0331, 0.8136], ["O", 0.1716, 0.9947, 0.6828], ["O", 0.0067, 0.118, 0.6973], ["B", 0.9902, 0.8663, 0.7561], ["O", 0.8229, 0.666, 0.6376], ["O", 0.0173, 0.5877, 0.8593], ["O", 0.1885, 0.3464, 0.9631], ["O", 0.6721, 0.8312, 0.9662], ["O", 0.3281, 0.8361, 0.6864], ["B", 0.9471, 0.4892, 0.6679], ["O", 0.1574, 0.8462, 0.9642], ["O", 0.5419, 0.6961, 0.6858], ["O", 0.062, 0.1655, 0.841], ["O", 0.3886, 0.9833, 0.8633], ["O", 0.0053, 0.5149, 0.64], ["Ta", 0.9329, 0.1221, 0.7352], ["O", 0.3092, 0.2002, 0.8737], ["Ta", 0.5527, 0.867, 0.7514], ["Ta", 0.8741, 0.4112, 0.7809], ["Ta", 0.8094, 0.8853, 0.9352], ["O", 0.524, 0.0035, 0.9646], ["O", 0.3164, 0.1785, 0.774], ["O", 0.8316, 0.6748, 0.9641], ["O", 0.0141, 0.789, 0.734], ["O", 0.2966, 0.7013, 0.8435], ["O", 0.6827, 0.3161, 0.6377], ["B", 0.626, 0.6137, 0.7619], ["O", 0.327, 0.2712, 0.6947], ["O", 0.6767, 0.338, 0.7873], ["O", 0.8425, 0.3509, 0.6756], ["O", 0.7542, 0.8254, 0.8402], ["B", 0.7092, 0.9204, 0.8321], ["O", 0.9983, 0.5468, 0.9628], ["O", 0.8147, 0.5195, 0.8902], ["O", 0.9687, 0.994, 0.9642], ["O", 0.5216, 0.0438, 0.9079], ["O", 0.0342, 0.3288, 0.7262], ["Ta", 0.5021, 0.1947, 0.7678], ["O", 0.9499, 0.8333, 0.919], ["B", 0.0737, 0.7616, 0.7941], ["O", 0.8579, 0.683, 0.8506], ["O", 0.4132, 0.7495, 0.7271], ["B", 0.1739, 0.4209, 0.7215], ["B", 0.74, 0.7043, 0.8533], ["O", 0.7349, 0.5983, 0.7511], ["Ta", 0.8729, 0.6089, 0.7201], ["O", 0.1737, 0.3085, 0.6409], ["B", 0.5735, 0.6166, 0.8952], ["Ta", 0.3932, 0.8734, 0.8229], ["Ta", 0.1506, 0.1503, 0.6681], ["B", 0.7721, 0.2736, 0.6508], ["O", 0.8105, 0.1795, 0.6388], ["O", 0.9512, 0.3612, 0.8165], ["O", 0.6127, 0.6031, 0.8669], ["Ta", 0.6646, 0.6573, 0.6595], ["O", 0.6664, 0.7334, 0.9112], ["O", 0.7653, 0.2951, 0.9095], ["O", 0.4603, 0.0974, 0.8134], ["O", 0.2767, 0.4339, 0.7419], ["O", 0.0128, 0.0174, 0.6391], ["O", 0.9899, 0.6126, 0.7908], ["B", 0.7383, 0.3711, 0.8899], ["Ta", 0.0074, 0.7126, 0.9396], ["O", 0.1832, 0.845, 0.6372], ["O", 0.5022, 0.2825, 0.7316], ["Ta", 0.3273, 0.5091, 0.9408], ["O", 0.9381, 0.9536, 0.748], ["O", 0.4421, 0.5146, 0.9063], ["Ta", 0.1936, 0.622, 0.8804], ["O", 0.5091, 0.0385, 0.7548], ["O", 0.6331, 0.3028, 0.8677], ["O", 0.7723, 0.0272, 0.9204], ["O", 0.7352, 0.6059, 0.6933], ["B", 0.8989, 0.5993, 0.8662], ["O", 0.4844, 0.007, 0.6376], ["Ta", 0.6765, 0.1374, 0.9376], ["O", 0.8676, 0.2285, 0.7698], ["O", 0.4829, 0.5015, 0.9643], ["O", 0.8783, 0.4551, 0.7406], ["B", 0.4287, 0.2374, 0.7039]]}, "definitions": "The barrier for holes is the channel's valence edge less the insulator's, and that for electrons is the insulator's conduction edge less the channel's. By our own rule, the glass's valence edge passes over one filled level for every 20 anions, which in oxides usually puts it 0.2 to 0.7 eV under the highest, and with nitrogen can put it further. Its conduction edge passes over up to as many empty levels that are spread over fewer than ten atoms.", "run_times": ["r²SCAN and HSE06 on the channel's crystal (8 atoms): 8 s on 16 vCPUs (Intel Xeon).", "melt, quench and vibrations of the glass with PET-MAD, 6 runs (105 atoms): 1,685 to 2,879 s each on 4 vCPUs (AMD EPYC).", "r²SCAN relaxation of the glass in the DFT code, 6 runs (105 atoms): 260 to 585 s each on 16 vCPUs (AMD EPYC, Intel Xeon).", "levels of the glass in the DFT code, once with HSE06 and twice with dielectric-dependent PBE0, 6 runs (105 atoms): 234 to 442 s each on 16 vCPUs (AMD EPYC).", "melt and quench of the insulator on the channel with PET-MAD, 10 runs (279 atoms): 723 to 2,339 s each on 16 vCPUs (AMD EPYC, Intel Xeon).", "r²SCAN relaxation of the stack in the DFT code, 10 runs (375 atoms): 193 to 416 s each on 16 vCPUs (AMD EPYC, Intel Xeon)."]}